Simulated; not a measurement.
{"formula": "Ag6InCl12", "space_group": "R-3", "property": "relaxed structure and formation energy", "method": {"name": "r²SCAN+rVV10", "program": "dft"}, "notes": ["A learned potential took the relaxation's first steps, and DFT finished it. No distortion of lower symmetry was looked for, except any that an order of spins or orbitals brings, so the crystal may be unstable against one.", "The hull is built from a list of measured and predicted phases of these elements, in the same method. Most of those were relaxed by a learned potential and then loosely by DFT, which in a few left the potential's cell as it was.", "In our tests the cohesive energies of 22 transition metals missed by 0.4 eV per atom on average, and a compound carries its elements' errors in proportion.", "The states at the Fermi level are averaged over about 0.1 eV.", "A label such as Cl1 counts that element's sites, in the structure's order.", "The formation energy is relative to fcc Ag, fcc In and Cl₂ molecules."], "caution": "Some of these results are doubtful; see the notes after them.", "values": {"formation_energy_eV_per_atom": -0.785, "energy_above_hull_meV_per_atom": 27, "cohesive_energy_eV_per_atom": 2.75, "band_gap_eV": 0.0, "states_at_fermi_level_per_eV_per_atom": 0.3, "unenhanced_sommerfeld_coefficient_mJ_per_K2_per_mol_of_atoms": 0.7, "density_g_per_cm3": 4.44, "volume_Å3_per_atom": 23.38, "magnetic_order": "none", "dimensions_of_bonding": 3, "is_polar": false, "nearest_neighbours_Å": {"Ag–Cl": 2.5, "In–Cl": 2.52}, "neighbours": {"Ag": "6 Cl (4 at 2.50 to 2.56 and 2 at 2.99 to 3.34 Å) [1 more Cl at 3.64 Å]", "In": "6 Cl at 2.52 Å [InCl₆ octahedron]", "Cl1": "4 Ag (3 at 2.50 to 2.56 and 1 at 3.34 Å)", "Cl2": "2 Ag at 2.52 and 2.99 Å and 1 In at 2.52 Å"}, "shortest_distances_of_other_pairs_Å": {"Ag–Ag": 3.61}, "lowest_mixture_of_other_formulas": [{"formula": "Ag3Cl5", "space_group": "C2/m", "share_of_atoms": 0.421, "formation_energy_eV_per_atom": -0.621, "structure_is_by_analogy": true}, {"formula": "Ag3Cl4", "space_group": "P-1", "share_of_atoms": 0.368, "formation_energy_eV_per_atom": -0.66, "structure_is_by_analogy": true}, {"formula": "InCl3", "space_group": "C2/m", "share_of_atoms": 0.21, "formation_energy_eV_per_atom": -1.461, "structure_is_by_analogy": true}], "energy_above_that_mixture_meV_per_atom": 27}, "structure": {"cell": {"a": 11.254, "c": 12.15}, "sites": [["Ag", "18f", 0.0157, 0.2576, 0.6417], ["In", "3a", 0, 0, 0], ["Cl", "18f", 0.0086, 0.1868, 0.3739], ["Cl", "18f", 0.001, 0.1824, 0.8793]], "relaxed_in": "r²SCAN+rVV10", "before_relaxation": {"source": "a calculated one from the Alexandria database", "space_group": "R-3", "cell": {"a": 10.879, "c": 16.668}, "sites": [["Ag", "18f", 0.0402, 0.2647, 0.6658], ["In", "3a", 0, 0, 0], ["Cl", "18f", 0.0274, 0.2005, 0.3807], ["Cl", "18f", 0.0827, 0.2201, 0.9127]]}}, "notes_on_the_results": {"notes": ["The crystal's relaxation moved far from the starting structure.", "Through its 6 Cl, Ag shares edges with 5 Ag, and corners with 4 Ag (Ag–Cl–Ag 115 to 149°) and 2 In. Through its 6 Cl, In shares corners with 12 Ag.", "The crystal's strongest bonds, judged by their lengths, formed layers before its relaxation, and now form a three-dimensional network. A bond that joins them, Ag–Cl, has shortened from 4.20 to 2.99 Å.", "No lower state came from starting with parallel or opposed spins.", "By the formula's charges, there are holes on its Ag or its anions, which r²SCAN+rVV10 may spread too far. So the real crystal may have moments or a gap, as most other salts with such holes do in our calculations."], "on_the_method": {"known_error": "On compounds with a large volume per atom in our tests, it missed measured formation enthalpies by 0.06 eV per atom and volumes by 1.7% on average. Its competing phases and elements may have used any of our builds. Put on one zero, their energies agreed within 0.13 meV per atom in nine of ten, but about one magnetic run in fifty ended in another state."}}, "run_times": {"relaxation_and_ground_state": ["The learned potential PET-MAD, first guess at the structure, which DFT may not use (19 atoms): 13 s on 4 vCPUs (AMD EPYC).", "r²SCAN+rVV10 single point, 16 runs (spin-polarised): from 9 s (38 atoms, 3×3×3 k-mesh, light settings) to 42 s (19 atoms, 54 k-points, light settings) on 16 vCPUs, summing to 5.5 min.", "r²SCAN+rVV10 single point (19 atoms, 54 k-points, light settings): 17 s on 4 vCPUs (Intel Xeon).", "r²SCAN+rVV10 relaxation, 4 runs (19 atoms): from 13 s (100 k-points, 2 steps) to 95 s (81 k-points, spin-polarised, 14 steps) on 16 vCPUs (Intel Xeon), summing to 3.4 min.", "r²SCAN+rVV10 single point with band energies (19 atoms, 5×5×5 k-mesh, bands at 108 k-points): 29 s on 16 vCPUs (Intel Xeon).", "Together these used 2.5 vCPU-hours."]}}